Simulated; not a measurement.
{"formula": "BaSrAs2", "space_group": "P-62m", "property": "piezoelectric response", "method": {"name": "r²SCAN+rVV10, from the Berry phases and stresses of strained cells, the Born charges and the vibrations at Γ, at 0 K, with the response to a field in r²SCAN", "program": "dft", "known_error": "In our tests of r²SCAN on three crystals like wurtzite, d₃₃ was 2 to 20% from the measured one, and a soft crystal's coefficients, or those whose electrons' and atoms' parts largely cancel, can be much further off."}, "notes": ["The coefficients are the independent ones of one domain, in Voigt's notation, with x along a and y in the plane of a and b. e is for a held strain, and d for a free crystal. Both change sign in the inverted crystal."], "caution": "Some of these results are doubtful; see the notes after them.", "values": {"largest_longitudinal_e_C_per_m2": 0.03, "largest_longitudinal_d_pC_per_N": 0.7, "largest_shear_d_pC_per_N": 1.4, "size_of_hydrostatic_d_pC_per_N": 0.0, "largest_longitudinal_g_mV_m_per_N": 7.8, "largest_thickness_coupling_k2_percent": 0.0, "largest_shear_thickness_coupling_k2_percent": 0.0, "largest_clamped_film_e31f_C_per_m2": 0.04, "largest_harvesting_figure_GPa": 0.02, "e_C_per_m2": {"e11": -0.03}, "d_pC_per_N": {"d11": -0.7}, "elastic_constants_GPa": {"C11": 67.1, "C12": 29.3, "C13": 27.4, "C33": 69.6, "C44": 28.4}}, "structure": {"cell": {"a": 8.446, "c": 6.439}, "sites": [["Ba", "3f", 0.3595, 0, 0], ["Sr", "3g", 0.6901, 0, 0.5], ["As", "2e", 0, 0, 0.1976], ["As", "4h", "1/3", "2/3", 0.3052]], "relaxed_in": "r²SCAN+rVV10", "starting_structure": "a calculated one from the Open Quantum Materials Database"}, "ground_state": {"method": "r²SCAN+rVV10", "program": "dft", "energy_above_hull_meV_per_atom": 3, "magnetic_order": "none"}, "notes_on_the_results": {"notes": ["The longitudinal e is largest in size along a, at −0.03 C/m². Of that, +0.01 comes from the electrons with the atoms held, and −0.04 from the atoms' shifts.", "A plate's most nearly longitudinal thickness vibration has a coupling k² of under 0.1%, however the plate is cut. A shear thickness vibration's k² is under 0.1% in any cut.", "In a film that its substrate holds in the plane, the transverse coefficient e₃₁,f, which is the charge on its faces for a stretch in the plane, is up to 0.04 C/m² in size, with the film's normal along a. The harvesting figure e₃₁,f²/ε is under 0.1 GPa.", "In size, the largest longitudinal d is 0.7 pC/N, along a. The largest voltage coefficient g of a plate with electrodes on its faces, which is d over the free crystal's permittivity, both along its normal, is 7.8 mV m/N, along a. The largest shear coefficient of any cut is 1.4 pC/N in size, with the field along the lattice's [1 −1 0], and the shear in a plane that contains the field. The crystal isn't polar, so an equal pressure on all sides gives no polarisation.", "No total e here reaches 0.1 C/m², and two programs' values can differ by 0.02 C/m², so e and the figures that follow from it are rough.", "The remaining notes are on the crystal's structure and ground state.", "At its size, the gap in r²SCAN+rVV10 is typically 20 to 40% too narrow, by our tests, and can be under half the real one."]}, "run_times": {"this_property": ["r²SCAN+rVV10 finite-difference Γ-point phonons with their ground state (12 atoms, 80 k-points): 79 s on 16 vCPUs (Intel Xeon).", "r²SCAN DFPT permittivity and Born charges with their ground state (12 atoms, 80 k-points, 252-point k-mesh for the density and further k-points of its own for the field's response): 90 s on 16 vCPUs (AMD EPYC).", "r²SCAN+rVV10 single point with Berry-phase polarisation, 3 runs (12 atoms, 252 k-points): 39 to 45 s each on 4 vCPUs (Intel Xeon), summing to 2.1 min.", "r²SCAN+rVV10 single point with Berry-phase polarisation, 2 runs (12 atoms, 252 k-points): 22 to 38 s each on 16 vCPUs (Intel Xeon).", "Together these used 70 vCPU-minutes."]}}